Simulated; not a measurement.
{"formula": "LaCu2In4", "space_group": "Pnma", "property": "plasma frequency and Fermi velocity", "method": {"name": "r²SCAN", "program": "The DFT code and BoltzTraP2 26.3.1", "known_error": "In our tests on 28 metals, its plasma frequencies missed the measured ones by 13% in the median and were mostly too high, most of all in the magnets Fe and FeSn, at 1.7 and 2.6 times the measured."}, "notes": ["BoltzTraP2 interpolated the bands from 2980 irreducible k-points. The sums over the Fermi surface are at 300 K, without spin–orbit coupling. The plasma frequency is Drude's, unscreened. All electrons are taken to have one mean free path λ, which isn't calculated. Correlations that make electrons heavier are left out."], "values": {"plasma_frequency_eV": 3.5, "rms_fermi_velocity_1e5_m_per_s": 5.69, "resistivity_times_mean_free_path_1e-16_ohm_m2": 24.6, "lowest_plasma_frequency_eV": 2.73, "highest_plasma_frequency_eV": 4.17, "resistivity_times_mean_free_path_along_best_axis_1e-16_ohm_m2": 18.0, "resistivity_times_mean_free_path_along_worst_axis_1e-16_ohm_m2": 37.5}, "structure": {"cell": {"a": 18.249, "b": 4.64, "c": 7.145}, "sites": [["La", "4c", 0.1367, 0.25, 0.0111], ["Cu", "4c", 0.2191, 0.25, 0.5268], ["Cu", "4c", 0.462, 0.25, 0.7388], ["In", "4c", 0.073, 0.25, 0.5033], ["In", "4c", 0.3044, 0.25, 0.2228], ["In", "4c", 0.3163, 0.25, 0.8173], ["In", "4c", 0.4674, 0.25, 0.3282]], "relaxed_in": "r²SCAN", "starting_structure": "a calculated one from the Alexandria database"}, "ground_state": {"method": "r²SCAN", "program": "dft", "energy_above_hull_meV_per_atom": 31, "magnetic_order": "none"}, "notes_on_the_results": {"notes": ["The plasma frequency is 4.17 eV along b, 3.44 along c and 2.73 along a, with a root mean square of 3.50. On their own k-mesh, these sums have 0.31 states per eV and atom at the Fermi level.", "The resistivity times λ is 18.0 × 10⁻¹⁶ Ω m² along b, 25.3 along c and 37.5 along a, with a harmonic mean of 24.6."]}, "run_times": {"this_property": ["r²SCAN single point with band energies, 16 runs (28 atoms, 84 k-points): from 17 s (bands at 33 k-points) to 9.2 min (bands at 596 k-points) on 16 vCPUs, summing to 49 min.", "BoltzTraP2, band interpolation and Boltzmann transport, 6 runs (28 atoms, 12 bands): from 3 s (33 irreducible k-points) to 70 s (2,980 irreducible k-points) on 4 vCPUs (AMD EPYC), summing to 97 s.", "Together these used 13 vCPU-hours."]}}